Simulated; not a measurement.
{"formula": "MnTi3V2(PO4)6", "space_group": "R3", "property": "electronic permittivity and Born charges", "method": {"name": "HSE06 perturbation theory, with the ions held, on the structure from r²SCAN+U (U = 1.7 eV on Mn, 1.4 eV on Ti and 1 eV on V), in its magnetic order", "program": "dft", "known_error": "In our tests of HSE06 on 15 magnetic insulators, beside four in which it gave no value or didn't finish, the electronic permittivity was typically 6% from the measured one, and no crystal's mean error was much over 10%, except in two compounds of Eu, whose values were 20 and 51% too high."}, "notes": ["The indices and the reflectance, at normal incidence, hold well below the gap and above the vibrations, and the polarisability is by Clausius and Mossotti's relation. A single permittivity is a mean over directions, and the single index and the reflectance follow from the mean electronic permittivity. The principal indices are listed lowest first, and the birefringence is their spread.", "Tensors have x along a and y in the plane of a and b, and a Born tensor is that of the atom at its site's listed position, with a row for each direction of the field. An element's sites are numbered in the structure's order.", "The structure's stability wasn't tested in HSE06.", "The remaining notes are on the crystal's structure and ground state.", "In our tests on oxides, the gap in r²SCAN with a U missed measured ones by 0.5 eV on average, and was about as often too wide as too narrow.", "r²SCAN+U can choose the wrong magnetic order, or give one to a crystal that really has none."], "caution": "Some of these results are doubtful; see the notes after them.", "structure": {"cell": {"a": 8.615, "c": 20.66}, "sites": [["Mn", "3a", 0, 0, -0.0012], ["Ti", "3a", 0, 0, 0.2091], ["Ti", "3a", 0, 0, 0.5015], ["Ti", "3a", 0, 0, 0.7125], ["V", "3a", 0, 0, 0.357], ["V", "3a", 0, 0, 0.8561], ["P", "9b", 0.0355, 0.3679, 0.7703], ["P", "9b", 0.0438, 0.6725, 0.2717], ["O", "9b", 0.0028, 0.1892, 0.163], ["O", "9b", -0.001, 0.8083, 0.6666], ["O", "9b", 0.0206, 0.1819, 0.78], ["O", "9b", 0.0181, 0.8375, 0.279], ["O", "9b", 0.1185, 0.4544, 0.7079], ["O", "9b", 0.1624, 0.6963, 0.5918], ["O", "9b", 0.1687, 0.7034, 0.2143], ["O", "9b", 0.1608, 0.4928, 0.1032]], "relaxed_in": "r²SCAN+U (U = 1.7 eV on Mn, 1.4 eV on Ti and 1 eV on V)", "starting_structure": "a calculated one from the Materials Project"}, "values": {"electronic_permittivity": 3.5, "refractive_index": 1.87, "principal_refractive_indices": [1.822, 1.822, 1.962], "birefringence": 0.14, "reflectance_below_the_gap": 0.092, "electronic_polarisability_Å3_per_formula_unit": 48.0, "electronic_permittivity_tensor": [[3.32, 0, 0], [0, 3.32, 0], [0, 0, 3.85]], "born_charges_e": [{"site": "Mn", "mean": 2.66, "tensor": [[2.58, 0.08, 0], [-0.08, 2.58, 0], [0, 0, 2.82]]}, {"site": "Ti1", "mean": 5.71, "tensor": [[5.68, -0.27, 0], [0.27, 5.68, 0], [0, 0, 5.76]]}, {"site": "Ti2", "mean": 5.56, "tensor": [[5.38, -0.34, 0], [0.34, 5.38, 0], [0, 0, 5.93]]}, {"site": "Ti3", "mean": 5.73, "tensor": [[5.28, 0.15, 0], [-0.15, 5.28, 0], [0, 0, 6.64]]}, {"site": "V1", "mean": 2.07, "tensor": [[1.87, -0.15, 0], [0.15, 1.87, 0], [0, 0, 2.48]]}, {"site": "V2", "mean": 1.98, "tensor": [[2.11, 0.11, 0], [-0.11, 2.11, 0], [0, 0, 1.71]]}, {"site": "P1", "mean": 4.27, "tensor": [[4.58, 0.21, 0.59], [0.04, 4.7, 0.63], [-0.41, 0.92, 3.55]]}, {"site": "P2", "mean": 4.63, "tensor": [[5.17, -0.12, 0.1], [-0.39, 4.1, 0.3], [0.69, -0.11, 4.61]]}, {"site": "O1", "mean": -2.28, "tensor": [[-1.65, 1.1, -1.0], [1.0, -2.88, 1.68], [-0.91, 1.44, -2.32]]}, {"site": "O2", "mean": -2.34, "tensor": [[-1.42, 0.75, 0.7], [0.89, -2.62, -1.38], [1.07, -1.95, -2.98]]}, {"site": "O3", "mean": -2.03, "tensor": [[-1.46, 0.89, 0.06], [1.0, -3.19, -0.33], [0.22, -0.44, -1.44]]}, {"site": "O4", "mean": -2.19, "tensor": [[-2.14, 1.43, -0.2], [1.14, -2.5, 0.19], [-0.28, 0.26, -1.93]]}, {"site": "O5", "mean": -1.65, "tensor": [[-1.37, -0.33, 0.23], [-0.23, -1.72, 0.41], [0.37, 0.49, -1.87]]}, {"site": "O6", "mean": -1.97, "tensor": [[-2.94, 0.15, 0.34], [0.41, -1.15, -0.02], [0.62, -0.11, -1.82]]}, {"site": "O7", "mean": -2.2, "tensor": [[-3.11, 0.18, 1.52], [0.15, -1.04, -0.08], [1.53, -0.02, -2.45]]}, {"site": "O8", "mean": -2.14, "tensor": [[-1.45, -0.96, -0.23], [-0.97, -3.17, -0.33], [-0.29, -0.39, -1.8]]}]}, "ground_state": {"method": "r²SCAN+U", "program": "dft", "energy_above_hull_meV_per_atom": 28, "magnetic_order": "ferrimagnetic", "kind_of_order_is_decided_in_this_method": false}, "notes_on_the_results": {"notes": ["Where the gap without exact exchange is narrow or closed, as it is here, HSE06's electronic permittivity can be far off.", "The remaining notes are on the crystal's structure and ground state.", "The magnetic order is undecided, since the lowest states are too close to rank with confidence.", "The gap depends on the order: in r²SCAN+U and on the same k-points, another state, with opposed spins and no net moment, has a gap that is 0.05 eV wider."]}, "run_times": {"this_property": ["HSE06 single point (36 atoms, 3×3×3 k-mesh, spin-polarised): 1.8 min on 16 vCPUs (Intel Xeon).", "HSE06 DFPT permittivity and Born charges with their ground state (36 atoms, 3×3×3 k-mesh, further k-points of its own for the field's response, spin-polarised): 15 min on 32 vCPUs (Intel Xeon).", "Together these used 8.6 vCPU-hours."]}}